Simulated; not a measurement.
{"formula": "HfTiMnCo", "space_group": "P4mm", "property": "electric field gradients and quadrupole couplings", "method": {"name": "r²SCAN", "program": "dft", "known_error": "In our tests on 74 crystals, none a known magnet or with a U, 83 quadrupole couplings lay typically 10% from the measured ones, but small ones can be far off, and in four salts with nearly degenerate d orbitals Fe's Mössbauer splittings were mostly 1.6 to 3 times too large."}, "notes": ["The gradients are for atoms at rest. Vzz is the tensor's principal value of largest size. A coupling is the size of eQVzz/h, for the isotope's tabulated quadrupole moment Q (Stone, IAEA, INDC(NDS)-0833, 2021).", "Spin–orbit coupling is left out, which can move the gradients at and beside Hf. In our tests it moved some heavy elements' by next to nothing, and Bi's in Bi₂Se₃ by over half.", "The gradients are those of the magnetic state, whose order, uneven filling of the orbitals or slight distortion can give a site a gradient or an asymmetry that the structure's symmetry forbids. Where it makes a site's atoms differ, the largest is given. An NQR line leaves out the hyperfine field of that order, which would split it.", "The remaining notes are on the crystal's structure and ground state.", "r²SCAN puts the magnetic metals Cr, Fe and Co too low in energy beside many of their compounds, so one that has been made can seem unstable, most of all where that element is among its competing phases.", "r²SCAN can give a metal moments that are too large, or that the real one lacks, and can choose the wrong order."], "caution": "Some of these results are doubtful; see the notes after them.", "values": {"sites": {"Hf": {"Vzz_1e21_V_per_m2": 0.94, "asymmetry": 0.0, "isotope": "177Hf", "quadrupole_coupling_size_MHz": 76.4, "highest_NQR_line_MHz": 16.4}, "Ti": {"Vzz_1e21_V_per_m2": 0.91, "asymmetry": 0.0, "isotope": "49Ti", "quadrupole_coupling_size_MHz": 5.45, "highest_NQR_line_MHz": 1.17}, "Mn": {"Vzz_1e21_V_per_m2": 1.98, "asymmetry": 0.0, "isotope": "55Mn", "quadrupole_coupling_size_MHz": 15.8, "highest_NQR_line_MHz": 4.73}, "Co": {"Vzz_1e21_V_per_m2": -2.55, "asymmetry": 0.0, "Vzz_axis": "along c (towards a neighbouring Mn)", "isotope": "59Co", "quadrupole_coupling_size_MHz": 25.9, "highest_NQR_line_MHz": 5.55}}}, "structure": {"cell": {"a": 3.07, "c": 6.083}, "sites": [["Hf", "1a", 0, 0, 0], ["Ti", "1a", 0, 0, 0.488], ["Mn", "1b", 0.5, 0.5, 0.2607], ["Co", "1b", 0.5, 0.5, 0.7347]], "relaxed_in": "r²SCAN", "starting_structure": "a calculated one from the Alexandria database"}, "ground_state": {"method": "r²SCAN", "program": "dft", "energy_above_hull_meV_per_atom": 61, "magnetic_order": "antiferromagnetic"}, "notes_on_the_results": {"notes": ["By Löwdin's projections, Co's d orbitals hold 7.85 electrons, and dxy + dx²−y² − (dxz + dyz)/2 − dz² is +0.01, with z along the axis of Vzz. These counts move charge from anions to cations, so they compare only between sites with like neighbours, and to about 0.03 electron. A positive imbalance makes Vzz more positive, but uneven p orbitals, which aren't counted, often outweigh it.", "At Hf, Ti and Mn, a coarser mesh of k-points may change the gradient by up to a quarter, or by 0.04 × 10²¹ V/m² where it is small."]}, "run_times": {"this_property": ["r²SCAN single point with electric field gradients, 2 runs (8 atoms, spin-polarised): 48 s (1,734 k-points) and 74 s (3,528 k-points) on 16 vCPUs (AMD EPYC).", "r²SCAN single point (8 atoms, 1,800 k-points, spin-polarised): 67 s on 16 vCPUs (AMD EPYC).", "Together these used 50 vCPU-minutes."]}}